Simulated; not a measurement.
{"material": "amorphous SiO₂/largely crystalline HfO₂ with an oxide layer of 75% Yb and 25% Ti", "family": "dipole layers between amorphous silica and largely crystalline hafnia", "design": {"dopant": "Ti", "codopant": "Yb", "share": 75}, "added_cations_1e14_per_cm2": {"Ti": 1.81, "Yb": 5.44}, "method": "Learned potentials made this structure. NEP89 quenched the two films, and PET-MAD relaxed them, and then, with every mass set to 25 u, melted the middle of the stack at 5000 K, held it at 3200 K for 4.5 ps, cooled it to 1400 K in 9 ps and then to 100 K, and relaxed it. r²SCAN in VASP at 420 eV (PAW, Γ point, dipole correction) then relaxed it for up to 12 steps, towards 0.12 eV/Å. Atoms tagged 0 stayed where the potentials put them, and those tagged 2 moved as one body. A threshold shift is the vacuum step of a blank, which is the same stack with a layer of HfO₂, less this stack's. The learned potential is poor for open 4f shells, so it melted Lu in place of Yb, and only the DFT relaxation tells the two apart. There Yb is trivalent, with its 4f electrons held in the core, so their levels are left out of the gap. Our DFT code has no PAW file of Eu, Gd or Yb with 4f in the core, so VASP calculated these cells. The undoped ones are our DFT code's.", "check_against_measurements": "This method missed its check: for six elements, differences between mean shifts were 0.32 V off, where 0.25 was allowed and predicting no change gives 0.44. That supports a large change's direction, and not its size. The other quantities are unchecked. Measured with Ti alone, in other stacks: about +0.25 V for 1 nm of its oxide (Maeng et al., Applied Physics Letters 96, 082905, 2010). No measured shift was compared for Yb.", "limits": "There is no silicon channel, gate metal or fixed charge, and the layer was put at the interface by hand. The potentials have no explicit long-range electrostatics. PET-MAD's energies favour large dipoles more than r²SCAN's do, so it probably exaggerates differences between layers. The slab's free faces can set its gap. The melt's height is fixed by an assumed volume for each oxide, which the added thickness mostly repeats.", "note": "This is one small glass. Its step scatters from glass to glass by 0.6 to 1.2 V, depending on the layer, so only the mean of many is a prediction. A state's shares are of its weight inside VASP's PAW spheres, and another division would give other shares.", "zero_of_the_shifts": "The blank only adds HfO₂ to HfO₂, which should shift nothing, yet its vacuum step lies 0.26 ± 0.05 V from that of the stack with no layer, for an unknown cause. So the zero of these shifts is unsure by about that much, and those from the blank were mostly more negative than the measured ones. This layer's mean shift is negative from the blank and positive from the stack with no layer, so the calculation doesn't show which way it moves a threshold.", "threshold_shift_of_all_cells_V": {"mean": -0.137, "standard_error": 0.068, "cells": 126, "mean_from_the_stack_with_no_layer": 0.123}, "r2SCAN": {"vacuum_step_hafnia_less_silica_eV": -0.797, "slab_gap_eV": 2.401, "highest_filled_state_shares": {"O": 0.91, "Si": 0.0, "Hf": 0.07, "Yb": 0.02, "Ti": 0.0}, "lowest_empty_state_shares": {"O": 0.14, "Si": 0.01, "Hf": 0.0, "Yb": 0.01, "Ti": 0.83}, "threshold_shift_V": -0.542, "largest_force_left_eV_per_angstrom": 0.221, "dopants": {"Ti": {"effective_coordination_number": 3.89, "oxygen_bond_angstrom": 1.814, "share_of_its_oxygens_on_Si": 0.75, "share_of_its_oxygens_on_Hf": 0.38}, "Yb": {"effective_coordination_number": 4.96, "oxygen_bond_angstrom": 2.177, "share_of_its_oxygens_on_Si": 0.56, "share_of_its_oxygens_on_Hf": 0.67}}, "Si_O_Si_bridges": 36, "oxygens_on_one_Si": 24, "O_O_bonds": 0}, "structure_from_the_learned_potentials": {"cell_angstrom": [10.5, 10.5, 29.0], "elements": "O Si O O O O Si O O O Si O O O Si O O Si O Si O Si O O O Si O Si Si O Si Si O O O O Si O O O O O Si O O O O O Si Si Si Si O O O O O O O O Si O O Si Si Si O O Si O Si O Hf O O O Hf Hf Hf O O O Hf Hf O O O Hf Hf O O Hf O O O O Hf O O Hf Hf Hf O O O O O O Hf O Hf O O O O O Hf O Hf Hf O Hf O Hf O O O O O O Hf O Hf O O O O O Hf Hf O O O O O O O Yb O Yb O Yb O Yb Ti O Yb O Yb O O O O Ti O", "tags": "101011110110010110111010100010111101110000100001001010100100000101101100222222211122122112121111122112221122211121212121212121212211221212111211111111111111111111111", "positions_angstrom": [[6.599, 7.255, 12.176], [9.276, 6.598, 8.77], [3.639, 0.67, 11.119], [2.996, 5.014, 5.053], [8.007, 0.907, 11.163], [6.651, 7.536, 18.214], [3.284, 7.796, 15.926], [10.189, 10.06, 12.278], [1.563, 6.036, 6.784], [8.338, 8.846, 11.002], [0.752, 9.326, 13.234], [9.256, 2.443, 7.338], [2.486, 1.594, 8.778], [0.913, 3.442, 13.59], [8.118, 1.306, 7.227], [5.866, 10.313, 10.204], [2.462, 5.294, 12.51], [5.619, 5.34, 8.324], [1.974, 10.412, 13.307], [4.321, 9.894, 10.337], [2.133, 6.672, 15.904], [3.418, 9.474, 7.307], [6.321, 2.435, 13.881], [8.483, 7.932, 8.252], [5.972, 5.451, 16.587], [4.455, 5.193, 5.756], [5.246, 6.572, 5.394], [1.819, 4.564, 6.121], [7.136, 6.078, 17.553], [4.248, 5.209, 7.414], [4.072, 0.023, 15.791], [1.588, 2.705, 9.679], [9.267, 2.223, 12.971], [4.118, 7.707, 14.479], [0.328, 7.123, 8.717], [4.537, 0.037, 14.184], [8.58, 10.109, 11.991], [0.908, 1.314, 15.635], [0.644, 3.569, 8.625], [4.739, 2.2, 7.47], [10.146, 8.079, 6.342], [4.772, 8.794, 6.731], [8.104, 7.336, 11.568], [6.522, 4.073, 7.805], [7.016, 1.912, 6.193], [3.622, 9.763, 8.91], [6.17, 6.789, 7.852], [5.892, 2.47, 10.458], [5.922, 2.996, 6.714], [5.887, 7.631, 6.479], [6.785, 1.142, 10.127], [8.675, 8.676, 6.826], [1.39, 7.891, 12.726], [8.685, 10.321, 6.875], [0.71, 2.172, 10.981], [0.257, 4.085, 6.018], [2.465, 3.141, 6.642], [9.072, 7.186, 12.95], [2.119, 8.528, 7.16], [7.323, 1.287, 8.641], [10.026, 3.853, 7.471], [3.101, 0.407, 6.574], [5.366, 3.873, 5.454], [5.917, 4.018, 10.978], [0.922, 7.451, 7.223], [10.495, 2.996, 12.262], [8.669, 6.42, 10.297], [9.201, 5.213, 7.871], [3.178, 3.926, 12.011], [5.52, 5.174, 9.896], [3.167, 1.871, 7.322], [7.318, 8.254, 5.988], [9.7, 2.446, 22.417], [8.345, 9.45, 23.878], [3.094, 5.946, 23.888], [8.344, 5.945, 23.879], [9.713, 5.944, 22.41], [7.043, 4.193, 23.517], [9.712, 9.447, 22.409], [7.254, 4.932, 18.731], [2.843, 9.403, 15.994], [4.849, 2.129, 20.269], [1.798, 7.695, 23.518], [7.05, 7.696, 23.509], [0.272, 7.712, 17.736], [8.286, 0.71, 21.927], [5.895, 2.448, 23.946], [6.497, 0.72, 20.259], [8.548, 2.728, 18.303], [3.036, 4.188, 21.936], [1.708, 0.186, 18.264], [1.79, 0.698, 23.525], [5.355, 10.06, 16.632], [7.214, 2.57, 19.785], [5.087, 9.714, 20.195], [4.74, 4.305, 12.061], [7.091, 9.216, 17.19], [0.642, 2.446, 23.947], [5.565, 4.193, 22.133], [0.692, 4.245, 19.781], [0.697, 7.752, 19.675], [4.46, 5.946, 22.415], [0.317, 4.193, 22.134], [5.905, 5.951, 23.937], [10.066, 4.446, 11.733], [4.399, 3.668, 18.298], [3.049, 7.698, 21.933], [5.564, 0.7, 22.133], [4.448, 2.447, 22.424], [1.755, 5.468, 18.594], [6.115, 3.65, 15.537], [7.227, 2.682, 16.868], [5.906, 9.444, 23.939], [7.314, 4.226, 11.692], [5.575, 7.697, 22.121], [4.034, 3.884, 15.387], [7.043, 0.699, 23.516], [0.168, 9.08, 14.745], [4.46, 9.448, 22.417], [0.417, 10.292, 16.665], [3.086, 2.449, 23.906], [0.476, 0.859, 19.703], [8.287, 4.187, 21.928], [0.303, 5.828, 16.961], [0.653, 5.949, 23.941], [7.694, 4.446, 14.542], [3.094, 9.449, 23.889], [1.844, 2.493, 19.622], [0.316, 0.7, 22.134], [3.035, 0.71, 21.938], [2.14, 2.846, 15.129], [10.238, 6.164, 15.049], [1.792, 4.193, 23.524], [8.337, 2.448, 23.896], [7.783, 9.862, 13.368], [0.327, 7.696, 22.124], [9.952, 4.211, 18.143], [8.3, 7.698, 21.924], [5.688, 4.098, 19.752], [8.984, 7.768, 15.059], [9.826, 1.101, 18.024], [0.652, 9.443, 23.94], [4.122, 7.37, 17.242], [4.796, 5.837, 20.231], [4.183, 8.692, 11.409], [7.015, 8.099, 15.339], [2.707, 3.611, 10.488], [3.462, 1.72, 18.604], [10.31, 5.985, 20.345], [4.487, 7.802, 19.368], [1.549, 4.177, 16.368], [6.048, 8.739, 13.591], [2.494, 8.216, 19.486], [0.343, 5.809, 13.055], [3.424, 0.795, 12.85], [9.86, 2.526, 20.248], [3.499, 5.182, 17.044], [3.527, 1.448, 16.31], [3.38, 7.198, 12.587], [7.334, 0.037, 18.651], [10.278, 9.505, 20.242], [8.572, 6.41, 16.832], [3.142, 2.598, 13.044], [7.744, 3.262, 13.204], [8.972, 9.393, 16.504]]}, "structure_after_r2SCAN": {"cell_angstrom": [10.5, 10.5, 29.0], "elements": "O Si O O O O Si O O O Si O O O Si O O Si O Si O Si O O O Si O Si Si O Si Si O O O O Si O O O O O Si O O O O O Si Si Si Si O O O O O O O O Si O O Si Si Si O O Si O Si O Hf O O O Hf Hf Hf O O O Hf Hf O O O Hf Hf O O Hf O O O O Hf O O Hf Hf Hf O O O O O O Hf O Hf O O O O O Hf O Hf Hf O Hf O Hf O O O O O O Hf O Hf O O O O O Hf Hf O O O O O O O Yb O Yb O Yb O Yb Ti O Yb O Yb O O O O Ti O", "tags": "101011110110010110111010100010111101110000100001001010100100000101101100222222211122122112121111122112221122211121212121212121212211221212111211111111111111111111111", "positions_angstrom": [[6.515, 7.283, 12.035], [9.276, 6.598, 8.77], [3.702, 0.848, 10.973], [2.996, 5.014, 5.053], [8.028, 0.91, 11.158], [6.673, 7.498, 18.004], [3.324, 7.8, 15.702], [10.261, 9.989, 12.043], [1.563, 6.036, 6.784], [8.288, 8.844, 10.883], [0.821, 9.286, 13.034], [9.256, 2.443, 7.338], [2.486, 1.594, 8.778], [0.954, 3.523, 13.46], [8.118, 1.306, 7.227], [5.903, 10.328, 10.171], [2.471, 5.318, 12.379], [5.619, 5.34, 8.324], [2.034, 10.373, 13.116], [4.343, 10.002, 10.31], [2.174, 6.683, 15.66], [3.418, 9.474, 7.307], [6.339, 2.415, 13.716], [8.483, 7.932, 8.252], [5.99, 5.426, 16.374], [4.455, 5.193, 5.756], [5.246, 6.572, 5.394], [1.819, 4.564, 6.121], [7.171, 6.068, 17.31], [4.248, 5.209, 7.414], [4.121, 0.036, 15.653], [1.602, 2.704, 9.659], [9.352, 2.167, 12.942], [4.176, 7.716, 14.271], [0.328, 7.123, 8.717], [4.626, 0.055, 14.064], [8.642, 10.071, 11.89], [0.956, 1.305, 15.36], [0.644, 3.569, 8.625], [4.739, 2.2, 7.47], [10.146, 8.079, 6.342], [4.772, 8.794, 6.731], [8.039, 7.336, 11.469], [6.522, 4.073, 7.805], [7.016, 1.912, 6.193], [3.622, 9.763, 8.91], [6.17, 6.789, 7.852], [5.926, 2.495, 10.447], [5.922, 2.996, 6.714], [5.887, 7.631, 6.479], [6.809, 1.165, 10.129], [8.675, 8.676, 6.826], [1.463, 7.856, 12.533], [8.685, 10.321, 6.875], [0.758, 2.132, 10.946], [0.257, 4.085, 6.018], [2.465, 3.141, 6.642], [9.035, 7.163, 12.795], [2.119, 8.528, 7.16], [7.323, 1.287, 8.641], [10.026, 3.853, 7.471], [3.101, 0.407, 6.574], [5.366, 3.873, 5.454], [5.933, 4.038, 10.975], [0.922, 7.451, 7.223], [10.528, 2.974, 12.192], [8.623, 6.387, 10.247], [9.201, 5.213, 7.871], [3.185, 3.93, 11.947], [5.494, 5.186, 9.891], [3.167, 1.871, 7.322], [7.318, 8.254, 5.988], [9.694, 2.467, 22.063], [8.339, 9.47, 23.524], [3.089, 5.966, 23.534], [8.339, 5.966, 23.525], [9.707, 5.965, 22.057], [7.038, 4.214, 23.163], [9.707, 9.468, 22.055], [7.326, 4.88, 18.458], [2.912, 9.405, 15.793], [4.842, 2.172, 19.987], [1.792, 7.716, 23.164], [7.044, 7.717, 23.155], [0.289, 7.75, 17.45], [8.281, 0.73, 21.574], [5.889, 2.469, 23.592], [6.53, 0.706, 19.954], [8.567, 2.843, 18.042], [3.031, 4.209, 21.583], [1.662, 0.212, 17.971], [1.784, 0.718, 23.171], [5.381, 10.114, 16.558], [7.198, 2.534, 19.463], [5.046, 9.761, 19.878], [4.747, 4.315, 12.048], [7.115, 9.184, 16.999], [0.637, 2.467, 23.593], [5.56, 4.214, 21.779], [0.723, 4.284, 19.487], [0.746, 7.78, 19.374], [4.455, 5.967, 22.061], [0.311, 4.214, 21.78], [5.899, 5.972, 23.583], [10.044, 4.383, 11.601], [4.44, 3.617, 17.99], [3.043, 7.719, 21.579], [5.559, 0.721, 21.779], [4.442, 2.468, 22.07], [1.799, 5.527, 18.358], [6.104, 3.622, 15.361], [7.212, 2.63, 16.653], [5.9, 9.465, 23.585], [7.344, 4.283, 11.637], [5.57, 7.718, 21.767], [4.045, 3.9, 15.168], [7.038, 0.72, 23.162], [0.207, 9.081, 14.532], [4.454, 9.468, 22.063], [0.372, 10.331, 16.403], [3.08, 2.47, 23.552], [0.425, 0.9, 19.372], [8.282, 4.208, 21.575], [0.346, 5.87, 16.697], [0.648, 5.97, 23.588], [7.731, 4.4, 14.443], [3.088, 9.47, 23.535], [1.811, 2.504, 19.327], [0.311, 0.721, 21.78], [3.03, 0.73, 21.584], [2.18, 2.87, 14.966], [10.273, 6.239, 14.821], [1.786, 4.214, 23.17], [8.331, 2.469, 23.543], [7.925, 9.758, 13.303], [0.321, 7.717, 21.77], [10.003, 4.268, 17.85], [8.294, 7.719, 21.57], [5.699, 4.074, 19.447], [8.981, 7.815, 14.854], [9.797, 1.177, 17.704], [0.647, 9.464, 23.586], [4.177, 7.358, 16.998], [4.794, 5.815, 19.884], [4.194, 8.915, 11.502], [7.0, 8.091, 15.175], [2.732, 3.631, 10.416], [3.449, 1.693, 18.381], [10.32, 6.01, 20.024], [4.515, 7.818, 19.104], [1.59, 4.205, 16.178], [6.049, 8.805, 13.465], [2.526, 8.286, 19.128], [0.352, 5.82, 12.861], [3.484, 0.78, 12.723], [9.833, 2.581, 19.923], [3.533, 5.195, 16.842], [3.545, 1.466, 16.113], [3.482, 7.157, 12.4], [7.478, -0.154, 18.539], [10.307, 9.527, 19.919], [8.591, 6.434, 16.586], [3.138, 2.582, 12.946], [7.812, 3.23, 13.097], [8.955, 9.422, 16.256]]}, "run_times": ["melt and quench of 2 cells with the learned potential PET-MAD, 64 runs (165 atoms): 2,220 to 6,643 s each on 4 vCPUs (AMD EPYC, Intel Xeon).", "r²SCAN relaxation in VASP, 127 runs (165 atoms): 1,233 to 15,288 s each on 16 vCPUs (AMD EPYC, Intel Xeon).", "HSE06 single point in VASP, 4 runs (165 atoms): 1,239 to 1,842 s each on 16 vCPUs (AMD EPYC, Intel Xeon)."]}